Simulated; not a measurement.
{"formula": "Sr4NiRe2O12", "space_group": "R-3m", "property": "orbital make-up of the electronic states", "method": {"name": "r²SCAN+U (U = 2.4 eV on Ni), with Löwdin's projections of the states", "program": "our DFT code", "known_error": "In our tests on eleven compounds of Cr to Ni, VASP's U, which acts on other orbitals than our DFT code's, gave the d states 1 to 9 points more of the valence edge, in one made the lowest empty state another band's, and moved the d states' centre up by up to 0.4 eV and the anion's p down by up to 0.6 in the five where those were compared, while another choice of orbitals often changes a share by 10 to 60% of itself."}, "notes": ["Our DFT code projects the states on free atoms' orbitals, made orthogonal by Löwdin's method, and our own script averages over energy, so counts and shares are approximate.", "A shell's centre is the mean energy of the middle 80% of its filled states, over all its element's atoms, and its marks are the means around their 10% and 90% points. Its count includes its share of the bonds, so a formally empty shell has one too.", "What a shell has below the lowest energy that is counted, as in the 2s bands of N, O and F, is left out, so its count can be short.", "Energies are from the valence-band top, and states are counted down to −12 eV. A shell may have gaps between its marks, so its centre is a mean and needn't be a level. Weight in a distant band can pull a mark far out, and the centre too.", "The U lowers the filled states of the shell that it acts on and raises the empty ones, so these figures depend on its size.", "The shares of the highest filled and the lowest empty state are means over any states that are degenerate with them. Those within 0.3 eV can differ, since a flatter band nearby can outweigh that state.", "The rest of the states lies in shells that aren't named, such as most elements' outer s, or in no orbital, as between the atoms. Most metals' empty p shells aren't projected on, so their neighbours' counts and shares take in part of that weight.", "The empty d shell of Sr is projected on for the shares, and not for the counts.", "The d shell of Sr is wide enough to take in part of the neighbours' states, so its weight in the filled states can be too high.", "These states are calculated without spin–orbit coupling, which would split Re 5d.", "The remaining notes are on the crystal's structure and ground state.", "In our tests on oxides of divalent Mn or Ni, the gap in r²SCAN with a U was mostly too narrow, by up to 1.8 eV.", "With spin–orbit coupling a gap in r²SCAN+U is usually too narrow, so it needn't be nearer the real one than the gap without.", "r²SCAN+U can choose the wrong magnetic order, or give one to a crystal that really has none."], "caution": "The crystal's structure or ground state is in some doubt; see the notes after the results.", "values": {"filled_shells": {"Ni 3d": {"electrons_per_atom": 8.1, "centre_eV": -2.28, "lower_mark_eV": -4.9, "upper_mark_eV": -0.2}, "Re 5d": {"electrons_per_atom": 3.8, "centre_eV": -5.24, "lower_mark_eV": -5.9, "upper_mark_eV": -3.9}, "O 2p": {"electrons_per_atom": 5.0, "centre_eV": -2.45, "lower_mark_eV": -5.4, "upper_mark_eV": -0.4}}, "shares_within_0.3_eV_of_the_valence_band_top_percent": {"O 2p": 74, "Ni 3d": 22, "Sr 4d": 1, "Re 5d": 1, "the rest": 2}, "shares_within_0.3_eV_of_the_conduction_band_bottom_percent": {"Re 5d": 55, "O 2p": 33, "Sr 4d": 6, "Ni 3d": 1, "the rest": 4}, "shares_of_the_highest_filled_state_percent": {"O 2p": 77, "Ni 3d": 18, "Re 5d": 1, "Sr 4d": 1, "the rest": 3}, "shares_of_the_lowest_empty_state_percent": {"Re 5d": 57, "O 2p": 28, "Sr 4d": 8, "Ni 3d": 1, "the rest": 6}, "other_spins_edge_below_the_valence_band_top_eV": 0.08, "other_spins_edge_above_the_conduction_band_bottom_eV": 0.03, "top_and_bottom_have_opposite_spins": false}, "structure": {"cell": {"a": 5.525, "c": 26.781}, "sites": [["Sr", "6c", 0, 0, 0.1319], ["Sr", "6c", 0, 0, 0.292], ["Ni", "3a", 0, 0, 0], ["Re", "6c", 0, 0, 0.4206], ["O", "18h", 0.1594, 0.8406, 0.6231], ["O", "18h", 0.1622, 0.8378, 0.4563]], "relaxed_in": "r²SCAN+U (U = 2.4 eV on Ni)", "starting_structure": "a calculated one from the Open Quantum Materials Database"}, "ground_state": {"method": "r²SCAN+U", "program": "our DFT code", "energy_above_hull_meV_per_atom": 0, "magnetic_order": "ferromagnetic", "kind_of_order_is_decided_in_this_method": false}, "notes_on_the_results": {"notes": ["The remaining notes are on the crystal's structure and ground state.", "The magnetic order is undecided, since the lowest states are too close to rank with confidence."]}, "run_times": {"this_property": ["Our DFT code, r²SCAN+U single point with density of states, 2 runs (19 atoms, 6×6×6 k-mesh, 12×12×12 k-mesh for the density of states, spin-polarised): 68 to 97 s each on 16 vCPUs (AMD EPYC).", "Of these, the runs added for the analysis of the shells (methods run: r²SCAN+U) used 26 vCPU-minutes.", "Of these, the runs added for the analysis of the band edges (methods run: r²SCAN+U) used 18 vCPU-minutes.", "A calculation may also rest on runs that weren't added for it."]}}